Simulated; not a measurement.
{"formula": "K6Br3Cl2F", "space_group": "C2/m", "property": "band gap", "method": {"name": "HSE06, without phonons or spin–orbit coupling, but for the values that name the coupling", "program": "dft"}, "notes": ["The change that spin–orbit coupling makes to the gap is from HSE06 made self-consistent with it."], "structure": {"cell": {"a": 7.638, "b": 13.206, "c": 7.645, "beta": 109.53}, "sites": [["K", "4i", 0.2673, 0, 0.7265], ["K", "8j", 0.2278, 0.3458, 0.7219], ["Br", "2a", 0, 0, 0], ["Br", "4g", 0, 0.3263, 0], ["Cl", "4h", 0, 0.1656, 0.5], ["F", "2d", 0, 0.5, 0.5]], "relaxed_in": "r²SCAN+rVV10", "starting_structure": "a calculated one from the Alexandria database"}, "values": {"band_gap_eV": 5.68, "gap_type": "direct", "valence_top_at": "Γ", "conduction_bottom_at": "Γ", "least_direct_gap_eV": 5.68, "band_gap_with_spin_orbit_eV": 5.52, "least_direct_gap_with_spin_orbit_eV": 5.52}, "ground_state": {"method": "r²SCAN+rVV10", "program": "dft", "energy_above_hull_meV_per_atom": 38, "band_gap_eV": 4.99, "magnetic_order": "none"}, "notes_on_the_results": {"on_the_method": {"known_error": "In our tests on ten ionic halides to which it gave 4 to 6 eV, HSE06 was 1.1 to 2.6 eV narrower than the measured band gap."}}, "run_times": {"this_property": ["HSE06 single point with band energies, 2 runs (12 atoms): 12 s (20 k-points, bands at 3 k-points) and 19 s (18 k-points, bands at 4 k-points) on 16 vCPUs.", "r²SCAN+SOC single point with band energies (12 atoms, 3×3×3 k-mesh, with a search for the band edges over many further k-points): 11 s on 16 vCPUs (Intel Xeon).", "HSE06+SOC single point (12 atoms, 18 k-points): 61 s on 16 vCPUs (Intel Xeon).", "r²SCAN single point, 2 runs (12 atoms): 5 s (3×3×3 k-mesh) and 10 s (96 k-points) on 4 vCPUs (Intel Xeon).", "r²SCAN single point with band energies (12 atoms, 3×3×3 k-mesh, bands at 72 k-points): 14 s on 16 vCPUs (Intel Xeon).", "r²SCAN single point with band energies (12 atoms, 3×3×3 k-mesh, bands at 5 k-points): 12 s on 4 vCPUs (Intel Xeon).", "Together these used 33 vCPU-minutes."]}}